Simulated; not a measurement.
{"formula": "LaSF", "space_group": "P6_3/mmc", "property": "dielectric response", "method": {"name": "r²SCAN perturbation theory, at 0 K", "program": "dft", "known_error": "In our tests against measurements, in r²SCAN, electronic permittivities of main-group and closed-shell compounds were typically 4% too high (65 crystals), and static ones from 20 to 40 were 16% off (20, mostly measured at room temperature)."}, "notes": ["The indices and the reflectance, at normal incidence, hold well below the gap and above the vibrations, and the polarisability is by Clausius and Mossotti's relation. A single permittivity is a mean over directions, and the single index and the reflectance follow from the mean electronic permittivity. The principal indices are listed lowest first, and the birefringence is their spread.", "Tensors have x along a and y in the plane of a and b, and a Born tensor is that of the atom at its site's listed position, with a row for each direction of the field.", "The listed frequencies are harmonic, at Γ and transverse, with each degenerate set given once. Stability away from Γ wasn't calculated.", "The remaining notes are on the crystal's structure and ground state.", "The gap in r²SCAN is typically 20 to 30% too narrow, by our tests."], "caution": "The crystal's structure or ground state is in some doubt; see the notes after the results.", "structure": {"cell": {"a": 4.175, "c": 7.806}, "sites": [["La", "2c", "1/3", "2/3", 0.25], ["S", "2a", 0, 0, 0], ["F", "2d", "1/3", "2/3", 0.75]], "relaxed_in": "r²SCAN", "starting_structure": "a calculated one from the Open Quantum Materials Database"}, "values": {"static_permittivity": 20.0, "electronic_permittivity": 5.21, "ionic_permittivity": 14.8, "refractive_index": 2.28, "principal_refractive_indices": [2.266, 2.266, 2.316], "birefringence": 0.05, "reflectance_below_the_gap": 0.153, "electronic_polarisability_Å3_per_formula_unit": 8.21, "static_permittivity_tensor": [[17.8, 0, 0], [0, 17.8, 0], [0, 0, 24.3]], "electronic_permittivity_tensor": [[5.13, 0, 0], [0, 5.13, 0], [0, 0, 5.36]], "born_charges_e": [{"site": "La", "mean": 4.3, "tensor": [[4.53, 0, 0], [0, 4.53, 0], [0, 0, 3.84]]}, {"site": "S", "mean": -2.52, "tensor": [[-2.39, 0, 0], [0, -2.39, 0], [0, 0, -2.76]]}, {"site": "F", "mean": -1.78, "tensor": [[-2.13, 0, 0], [0, -2.13, 0], [0, 0, -1.08]]}], "infrared_active_frequencies_cm-1": [128, 168, 248, 327], "permittivity_that_each_adds": [6.13, 7.52, 0.2, 0.95], "other_optical_frequencies_cm-1": [81, 133, 175, 246, 285, 328], "highest_polar_longitudinal_frequency_cm-1": 403}, "measured": ["Measured on LaSF (P4/nmm): refractive index 2.06 (at 589 nm, middle principal value)."], "ground_state": {"method": "r²SCAN", "program": "dft", "energy_above_hull_meV_per_atom": 30, "magnetic_order": "none"}, "notes_on_the_results": {"notes": ["Of the 14.8 that the ions add to the mean permittivity, 7.52 comes from the vibration at 168 cm⁻¹ (kinetic energy 76% S and 22% La) and 6.13 from that at 128 cm⁻¹ (42% F, 32% S and 26% La). The polar vibrations' mean frequency, weighted by what each adds and taken over inverse squares, is 151 cm⁻¹.", "The lowest optical vibration's kinetic energy is 94% La, and the highest one's 94% F.", "The structure's symmetry forbids piezoelectricity.", "The remaining notes are on the crystal's structure and ground state.", "The crystal lies 30 meV per atom above another structure of this formula, a measured one (COD 1521890) in space group P4/nmm."]}, "run_times": {"this_property": ["r²SCAN DFPT Γ-point phonons, permittivity and Born charges with their ground state (6 atoms, 196 k-points, further k-points of its own for the field's response): 16 s on 16 vCPUs (Intel Xeon)."]}}